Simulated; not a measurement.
{"formula": "La2IrAgAl", "space_group": "P2_1/m", "property": "plasma frequency and Fermi velocity", "method": {"name": "r²SCAN", "program": "The DFT code and BoltzTraP2 26.3.1", "known_error": "In our tests on 28 metals, its plasma frequencies missed the measured ones by 13% in the median and were mostly too high, most of all in the magnets Fe and FeSn, at 1.7 and 2.6 times the measured."}, "notes": ["BoltzTraP2 interpolated the bands from 1744 irreducible k-points. The sums over the Fermi surface are at 300 K, without spin–orbit coupling. The plasma frequency is Drude's, unscreened. All electrons are taken to have one mean free path λ, which isn't calculated. Correlations that make electrons heavier are left out."], "values": {"plasma_frequency_eV": 2.8, "rms_fermi_velocity_1e5_m_per_s": 3.18, "resistivity_times_mean_free_path_1e-16_ohm_m2": 22.0, "lowest_plasma_frequency_eV": 2.38, "highest_plasma_frequency_eV": 3.33, "resistivity_times_mean_free_path_along_best_axis_1e-16_ohm_m2": 16.3, "resistivity_times_mean_free_path_along_worst_axis_1e-16_ohm_m2": 28.4}, "structure": {"cell": {"a": 7.658, "b": 4.477, "c": 7.74, "beta": 110.65}, "sites": [["La", "2e", 0.1141, 0.25, 0.3437], ["La", "2e", 0.2815, 0.25, 0.9606], ["Ir", "2e", 0.868, 0.25, 0.8919], ["Ag", "2e", 0.652, 0.25, 0.3471], ["Al", "2e", 0.5493, 0.25, 0.6559]], "relaxed_in": "r²SCAN", "starting_structure": "a calculated one from the Alexandria database"}, "ground_state": {"method": "r²SCAN", "program": "dft", "energy_above_hull_meV_per_atom": 64, "magnetic_order": "none"}, "notes_on_the_results": {"notes": ["The plasma frequency is 3.33 eV along b, 2.59 at 3° from [10−1] and 2.38 at 4° from [101], with a root mean square of 2.80. On their own k-mesh, these sums have 0.74 states per eV and atom at the Fermi level.", "The resistivity times λ is 16.3 × 10⁻¹⁶ Ω m² along b, 25.0 at 17° from c and 28.4 at 17° from the normal to the bc plane, with a harmonic mean of 22.0."]}, "run_times": {"this_property": ["r²SCAN single point with band energies, 8 runs (10 atoms, 200 k-points): from 14 s (bands at 91 k-points) to 26 s (bands at 872 k-points) on 16 vCPUs (AMD EPYC), summing to 2.6 min.", "BoltzTraP2, band interpolation and Boltzmann transport, 4 runs (10 atoms, 7 bands): from 4 s (91 irreducible k-points) to 19 s (1,744 irreducible k-points) on 4 vCPUs (AMD EPYC), summing to 32 s.", "Together these used 45 vCPU-minutes."]}}